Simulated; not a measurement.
{"formula": "ScTa2Ru3", "space_group": "P4/mmm", "property": "Mössbauer parameters", "of": {"nucleus": "99Ru"}, "method": {"name": "r²SCAN", "program": "dft", "known_error": "In our tests its isomer shifts missed 11 measured ones by 0.06 mm/s on average, of a range of 1.9."}, "notes": ["The parameters are for atoms at rest. Velocities are for the γ ray of 89.4 keV. The coupling is eQVzz, for the excited level's tabulated quadrupole moment Q of +231 mb (Stone, IAEA, INDC(NDS)-0833, 2021). A site's number counts its element's sites in the structure's order.", "The hyperfine field rests on the calculated magnetic order, leaves out its orbital and dipolar parts, which can be as large, and isn't given as a value. In our tests on two oxides, with parallel spins, it was 0.9 and 2.9 times the measured one.", "The isomer shift is against Ru metal, from the density at the nucleus by a straight line that is fitted to the measured shifts of 11 sites. Four of those are complex ions, which we calculated in salts of our own choice. We haven't compared this nucleus's calculated couplings with measured ones.", "Spin–orbit coupling is left out, which can move the gradients at and beside Ta. In our tests it moved some heavy elements' by next to nothing, and Bi's in Bi₂Se₃ by over half.", "The gradients are those of the magnetic state, whose order, uneven filling of the orbitals or slight distortion can give a site a gradient or an asymmetry that the structure's symmetry forbids.", "The remaining notes are on the crystal's structure and ground state.", "The magnetic orders were compared without spin–orbit coupling, which is strong on Ru, and can change which is lowest."], "caution": "The crystal's structure or ground state is in some doubt; see the notes after the results.", "structure": {"cell": {"a": 3.165, "c": 9.531}, "sites": [["Sc", "1a", 0, 0, 0], ["Ta", "2g", 0, 0, 0.3335], ["Ru", "1d", 0.5, 0.5, 0.5], ["Ru", "2h", 0.5, 0.5, 0.1762]], "relaxed_in": "r²SCAN", "starting_structure": "a calculated one from the Alexandria database"}, "values": {"sites": {"Ru1": {"isomer_shift_mm_per_s": -0.02, "quadrupole_coupling_mm_per_s": -0.29, "Vzz_1e21_V_per_m2": -3.77, "asymmetry": 0, "Vzz_axis": "along c", "contact_hyperfine_field_T": null}, "Ru2": {"isomer_shift_mm_per_s": -0.06, "quadrupole_coupling_mm_per_s": 0.14, "Vzz_1e21_V_per_m2": 1.83, "asymmetry": 0, "Vzz_axis": "along c", "contact_hyperfine_field_T": null}}, "mean_isomer_shift_mm_per_s": -0.05}, "ground_state": {"method": "r²SCAN", "program": "dft", "energy_above_hull_meV_per_atom": 26, "magnetic_order": "ferromagnetic", "kind_of_order_is_decided_in_this_method": false}, "notes_on_the_results": {"notes": ["At Ru1 the calculation gives a contact hyperfine field of +1.0 T, counted as positive along the crystal's net spin moment.", "At Ru2 the calculation gives a contact hyperfine field of −0.8 T, counted as positive along the crystal's net spin moment.", "By Löwdin's projections, Ru1's d orbitals hold 7.35 electrons, and dxy + dx²−y² − (dxz + dyz)/2 − dz² is −0.01, with z along the axis of Vzz; Ru2's d orbitals hold 7.42 electrons, and dxy + dx²−y² − (dxz + dyz)/2 − dz² is −0.01, with z along the axis of Vzz. These counts move charge from anions to cations, so they compare only between sites with like neighbours, and to about 0.03 electron. A positive imbalance makes Vzz more positive, but uneven p orbitals, which aren't counted, often outweigh it.", "The remaining notes are on the crystal's structure and ground state.", "The magnetic order is undecided, since the lowest states are too close to rank with confidence. DFT often gives a metal weak moments that the real one lacks, so this one's may not be real."]}, "run_times": {"this_property": ["r²SCAN single point with electric field gradients, 2 runs (6 atoms, spin-polarised): 25 s (1,960 k-points) and 55 s (3,888 k-points) on 16 vCPUs (AMD EPYC).", "r²SCAN single point (6 atoms, 968 k-points, spin-polarised): 42 s on 4 vCPUs (AMD EPYC).", "Together these used 24 vCPU-minutes."]}}